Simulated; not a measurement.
{"formula": "TlMn3(BO3)4", "space_group": "C2", "property": "refractive index and optical absorption", "method": {"name": "r²SCAN+U by independent particles, moved to HSE06's gap, without excitons, local fields, phonons or spin–orbit coupling", "program": "dft", "known_error": "We have no test on magnets, and in our tests on 54 other crystals with direct gaps over 1.2 eV, it missed the refractive index measured below the gap by 3% on average."}, "notes": ["In a magnet one shift for all transitions is crude, and those within an ion's own shell, which colour many such crystals, are missing. If p, d or f levels of Tl form a band edge, spin–orbit coupling mixes them, which can brighten a weak or forbidden transition, though not one that parity forbids, and can shrink the spread between polarisations.", "The onsets share the error of HSE06's gap. In our tests on 44 magnetic insulators of 3d metals, HSE06 missed the measured gap, mostly an edge of absorption, by 0.7 eV on average, and was usually too wide.", "The remaining notes are on the crystal's structure and ground state.", "In our tests on oxides, the gap in r²SCAN with a U missed measured ones by 0.5 eV on average, and was about as often too wide as too narrow.", "r²SCAN+U can choose the wrong magnetic order, or give one to a crystal that really has none.", "With a U, an order of the d orbitals can distort a crystal far more than it really does."], "caution": "The crystal's structure or ground state is in some doubt; see the notes after the results.", "values": {"refractive_index_at_long_wavelengths": 2.1, "electronic_permittivity": 4.41, "refractive_index_at_589_nm": 2.26, "refractive_index_at_589_nm_by_polarisation": {"perpendicular to the ab plane": 2.1, "along a": 2.26, "along b": 2.42}, "birefringence_at_long_wavelengths": 0.285, "birefringence_at_589_nm": 0.325, "abbe_number": null, "onset_of_direct_absorption_at_1_per_μm_eV": 2.37, "onset_above_band_gap_eV": 0.42, "onset_of_direct_absorption_at_10_per_μm_eV": 2.89, "direct_absorption_at_589_nm_per_μm": 0, "efficiency_of_an_ideal_solar_cell_0.5_μm_thick_by_direct_absorption_percent": 11.8}, "structure": {"cell": {"a": 7.264, "b": 9.325, "c": 6.415, "beta": 112.73}, "sites": [["Tl", "2a", 0, 0, 0], ["Mn", "2a", 0, 0.441, 0], ["Mn", "4c", 0.2226, 0.77, 0.5457], ["B", "2b", 0, 0.049, 0.5], ["B", "2b", 0, 0.4887, 0.5], ["B", "4c", 0.2227, 0.7261, 0.0518], ["O", "2b", 0, 0.6384, 0.5], ["O", "2b", 0, 0.9016, 0.5], ["O", "4c", 0.0853, 0.1173, 0.3703], ["O", "4c", 0.086, 0.4209, 0.3726], ["O", "4c", 0.1613, 0.8006, 0.1962], ["O", "4c", 0.197, 0.293, 0.0824], ["O", "4c", 0.2102, 0.5773, 0.0317]], "relaxed_in": "r²SCAN+U (U = 1.7 eV on Mn)", "starting_structure": "a calculated one from the Alexandria database"}, "ground_state": {"method": "r²SCAN+U", "program": "dft", "energy_above_hull_meV_per_atom": 54, "magnetic_order": "ferrimagnetic"}, "notes_on_the_results": {"notes": ["Every transition is moved up by 1.16 eV, which makes the least direct gap 2.34 eV, as in HSE06. The band gap in HSE06 is 1.95 eV, and without a phonon or the flip of a spin nothing is absorbed between the two.", "The transition across r²SCAN+U's least direct gap, at Γ, is weak: its Kane energy 2|p|²/m is 0.14 eV, as a mean over polarisations. The first transition at that point whose mean Kane energy is 1 eV or more lies 2.30 eV higher.", "Some polarisation reaches 1 per μm at 2.34 eV, and at 2.52 eV all of them do, a spread of 0.18 eV. The first polarisation lies at 25° from c and the last along a, 79° apart.", "Up to 9 eV, the mean ε₂, smoothed by 0.1 eV, has peaks of 1.7 at 2.9 eV, 3.7 at 4.4 eV and 3.2 at 7.0 eV.", "The mean index rises by 0.2146 from 656 to 486 nm, for an Abbe number of 5.9, which doesn't count, since the crystal absorbs at or near those wavelengths.", "Sunlight (AM1.5G) offers 15.7 mA/cm² above the band gap of 1.95 eV, of which a film 500 nm thick on a mirror, with no reflection at its front, absorbs 7.8 by direct transitions. With only the radiative loss of a perfect absorber with that gap, a film's efficiency would be 11.8%.", "The remaining notes are on the crystal's structure and ground state.", "The crystal's relaxation began in space group R32 with 20 atoms in the primitive cell, and didn't keep that symmetry.", "Against the structure on which the magnetic orders were first compared, the lowest one's relaxation strains the crystal by up to 5.9% and shifts atoms by up to 0.12 Å."]}, "run_times": {"this_property": ["HSE06 single point with band energies (20 atoms, 36 k-points, bands at 7 k-points, spin-polarised): 87 s on 16 vCPUs (AMD EPYC).", "r²SCAN+U single point with independent-particle optics (20 atoms, 216 k-points, 137 bands, k·p interpolation between the k-points, spin-polarised): 4.2 min on 16 vCPUs (Intel Xeon).", "r²SCAN+U single point with independent-particle optics (20 atoms, 216 k-points, 1 k-point for the optics, 40 empty bands, spin-polarised): 54 s on 16 vCPUs (AMD EPYC).", "Together these used 1.7 vCPU-hours."]}}